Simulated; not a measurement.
{"formula": "Nd3Tb(PO4)4", "space_group": "Cm", "property": "refractive index and optical absorption", "method": {"name": "r²SCAN by independent particles, moved to HSE06's gap, without excitons, local fields, phonons or spin–orbit coupling", "program": "our DFT code", "known_error": "We have no test with 4f electrons held in the core, and in our tests on 54 other crystals with direct gaps over 1.2 eV, it missed the refractive index measured below the gap by 3% on average."}, "notes": ["The 4f electrons of Nd and Tb are held in the core, so every transition from or to them is missing, and the real crystal can absorb light below these onsets.", "The onsets share the error of HSE06's gap. In our tests on 19 crystals other than halides to which it gave over 6 eV, HSE06 missed the measured gap, mostly an edge of absorption, by 0.65 eV on average, and was usually too narrow.", "The remaining notes are on the crystal's structure and ground state.", "Nd and Tb are calculated as trivalent, with their 4f electrons held in the core, so those moments and levels are left out. Their PAW files are pslibrary's, regenerated with an added f projector that was set by agreement with VASP.", "Tb's filled 4f level can really lie above the anions' bands, and narrow the gap greatly.", "The gap in r²SCAN is usually too narrow, unless a real 4f level lies inside it."], "values": {"refractive_index_at_long_wavelengths": 1.74, "electronic_permittivity": 3.02, "refractive_index_at_589_nm": 1.75, "refractive_index_at_589_nm_by_polarisation": {"at 41° from c": 1.72, "along b": 1.73, "at 49° from a": 1.81}, "birefringence_at_long_wavelengths": 0.084, "birefringence_at_589_nm": 0.087, "abbe_number": 68, "onset_of_direct_absorption_at_1_per_μm_eV": 7.54, "onset_above_band_gap_eV": 0.11, "onset_of_direct_absorption_at_10_per_μm_eV": 7.84, "direct_absorption_at_589_nm_per_μm": 0, "efficiency_of_an_ideal_solar_cell_0.5_μm_thick_by_direct_absorption_percent": 0.0}, "structure": {"cell": {"a": 9.386, "b": 7.074, "c": 9.385, "beta": 97.79}, "sites": [["Nd", "2a", 0, 0, 0], ["Nd", "2a", 0.1244, 0, 0.6239], ["Nd", "2a", 0.4991, 0, 0.4974], ["Tb", "2a", 0.6246, 0, 0.1232], ["P", "2a", 0.2513, 0, 0.2457], ["P", "2a", 0.3779, 0, 0.8763], ["P", "2a", 0.7479, 0, 0.7517], ["P", "2a", 0.8711, 0, 0.371], ["O", "2a", 0.2152, 0, 0.8849], ["O", "2a", 0.2414, 0, 0.4088], ["O", "2a", 0.3859, 0, 0.7132], ["O", "2a", 0.4144, 0, 0.2358], ["O", "2a", 0.7076, 0, 0.3773], ["O", "2a", 0.738, 0, 0.9145], ["O", "2a", 0.8781, 0, 0.2078], ["O", "2a", 0.9107, 0, 0.7419], ["O", "4b", 0.172, 0.3282, 0.6737], ["O", "4b", 0.1742, 0.1737, 0.1707], ["O", "4b", 0.4481, 0.3288, 0.4485], ["O", "4b", 0.4566, 0.1699, 0.9545]], "relaxed_in": "r²SCAN", "starting_structure": "a guess, made by putting other elements into another crystal's structure, and relaxing or resizing it with learned potentials"}, "ground_state": {"method": "r²SCAN", "program": "our DFT code", "energy_above_hull_meV_per_atom": 19, "magnetic_order_without_4f_moments": "none"}, "notes_on_the_results": {"notes": ["Every transition is moved up by 1.20 eV, which makes the least direct gap 7.54 eV, as in HSE06. The band gap in HSE06 is 7.42 eV, and without phonons nothing is absorbed between the two. The calculated cell is nearly 2 copies of a smaller one, whose bands it folds together, so the least direct gap here may be an indirect gap of that smaller cell.", "The transition across r²SCAN's least direct gap, at Γ in this cell's folded zone, is forbidden or nearly so: its Kane energy 2|p|²/m is under 0.01 eV. The first transition at that point whose mean Kane energy is 1 eV or more lies 0.47 eV higher.", "Some polarisation reaches 1 per μm at 7.54 eV, and at 7.67 eV all of them do, a spread of 0.13 eV. The first polarisation lies at 41° from c and the last at 46° from a, 88° apart.", "Up to 15 eV, the mean ε₂, smoothed by 0.1 eV, has peaks of 4.3 at 9.7 eV, 3.9 at 10.7 eV, 3.9 at 11.8 eV and 3.1 at 13.9 eV."]}, "run_times": {"this_property": ["Our DFT code, HSE06 single point with band energies (24 atoms, 18 k-points, bands at 6 k-points): 2.0 min on 16 vCPUs (AMD EPYC).", "Our DFT code, r²SCAN single point with independent-particle optics (24 atoms, 63 k-points, 173 bands, k·p interpolation between the k-points): 4.3 min on 4 vCPUs (Intel Xeon).", "Our DFT code, r²SCAN single point with independent-particle optics (24 atoms, 63 k-points, 1 k-point for the optics, 68 empty bands): 1.7 min on 4 vCPUs (Intel Xeon).", "Together these used 56 vCPU-minutes."]}}